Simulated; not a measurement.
{"formula": "BaSrZnF6", "space_group": "P-31c", "property": "Bader charges", "method": {"name": "r²SCAN, with Bader's analysis of the density", "program": "our DFT code", "known_error": "In our tests on over 100 crystals, our DFT code's and VASP's mean charges of an element differed by 0.01 e in the median, and by about 0.3 e at most, in perchlorates, where our DFT code's match a calculation with all the electrons."}, "notes": ["A Bader charge is not an oxidation state: in a salt it's usually smaller, and in an alloy it also counts how the atoms share the space.", "Our own script averages the atoms' charges, and gives any maximum of the density on a bond between two like atoms of a non-metal or metalloid to those atoms.", "The remaining notes are on the crystal's structure and ground state.", "The gap of a halide in r²SCAN is typically 25 to 35% too narrow, by our tests."], "structure": {"cell": {"a": 5.899, "c": 10.711}, "sites": [["Ba", "2b", 0, 0, 0], ["Sr", "2c", "1/3", "2/3", 0.25], ["Zn", "2d", "2/3", "1/3", 0.25], ["F", "12i", 0.0457, 0.3807, 0.6427]], "relaxed_in": "r²SCAN", "starting_structure": "a calculated one from the Alexandria database"}, "values": {"mean_charges_e": {"Ba": 1.75, "Sr": 1.71, "Zn": 1.51, "F": -0.83}, "mean_basin_volumes_Å3": {"Ba": 26.8, "Sr": 17.4, "Zn": 8.7, "F": 17.6}}, "ground_state": {"method": "r²SCAN", "program": "our DFT code", "energy_above_hull_meV_per_atom": 111, "magnetic_order": "none"}, "run_times": {"this_property": ["Our DFT code, r²SCAN single point with Bader charges (18 atoms, 150 k-points): 26 s on 4 vCPUs (AMD EPYC)."]}}